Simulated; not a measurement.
{"formula": "RbCa2PuCl8", "space_group": "P2/m", "property": "band gap", "method": {"name": "HSE06, without phonons or spin–orbit coupling", "program": "dft", "known_error": "We have no test on such magnets, and in our tests on four magnetic dioxides of actinides HSE06 missed the measured gap by 0.3 eV on average."}, "notes": ["The least direct gap is taken within one spin.", "Spin–orbit coupling, which is left out, splits a partly filled f shell, and may change this gap markedly.", "Coordinates of k are in the reciprocal axes of the conventional cell.", "The remaining notes are on the crystal's structure and ground state.", "A partly filled 5f shell has several states in r²SCAN, and a calculation can end in one that is up to 0.1 eV per atom above the lowest, with another gap and another ranking of the magnetic orders.", "r²SCAN puts the filled 5f levels of plutonium too high and the empty ones too low, so the real gap may be much wider than r²SCAN's, as it was by 1.5 to 2 eV in our tests of three dioxides.", "r²SCAN+rVV10 can choose the wrong magnetic order, or give one to a crystal that really has none."], "caution": "The crystal's structure or ground state is in some doubt; see the notes after the results.", "structure": {"cell": {"a": 6.455, "b": 8.621, "c": 6.512, "beta": 90.68}, "sites": [["Rb", "1a", 0, 0, 0], ["Ca", "2l", 0.5, 0.246, 0.5], ["Pu", "1b", 0, 0.5, 0], ["Cl", "2m", 0.2668, 0, 0.6098], ["Cl", "2n", 0.2606, 0.5, 0.657], ["Cl", "4o", 0.2621, 0.285, 0.1549]], "relaxed_in": "r²SCAN+rVV10", "starting_structure": "a calculated one from the Alexandria database"}, "values": {"band_gap_eV": 3.62, "gap_type": "indirect, but nearly direct", "valence_top_at": "zone-boundary point k = (0, 0.5, 0)", "conduction_bottom_at": "zone-boundary point k = (0.5, 0, 0)", "least_direct_gap_eV": 3.64, "least_direct_gap_at": "zone-boundary point k = (0, 0.5, 0)", "band_gap_with_spin_orbit_eV": null}, "ground_state": {"method": "r²SCAN+rVV10", "program": "dft", "energy_above_hull_meV_per_atom": 80, "band_gap_eV": 0.98, "band_gap_with_spin_orbit_eV": 0.85, "magnetic_order": "ferromagnetic", "kind_of_order_is_decided_in_this_method": false}, "notes_on_the_results": {"notes": ["Both edges belong to the majority spin.", "HSE06 with spin–orbit coupling isn't set up here for magnets. The change that the coupling makes in r²SCAN+rVV10 would leave a gap of 3.49 eV, but what it does to this partly filled shell there needn't hold in HSE06.", "The remaining notes are on the crystal's structure and ground state.", "The ground state's moments on plutonium are the spins alone, without the orbital moments that spin–orbit coupling brings. The real moments on plutonium, and their order, may be quite different, or they may vanish.", "The magnetic order is undecided, since the orders that were compared may have ended in different structures or states."]}, "run_times": {"this_property": ["HSE06 single point with band energies, 2 runs (12 atoms, 24 k-points, bands at 5 k-points, spin-polarised): 5.4 to 6.0 min each on 16 vCPUs (Intel Xeon).", "PBEsol+U single point, 3 runs (12 atoms, 8 k-points, spin-polarised): 17 to 85 s each on 4 vCPUs (Intel Xeon), summing to 2.2 min.", "PBEsol+U search for the lowest filling of the orbitals (12 atoms, 8 k-points, spin-polarised, light settings): 2.4 min on 4 vCPUs (Intel Xeon).", "Together these used 3.4 vCPU-hours."]}}